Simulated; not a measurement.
{"formula": "TaMnFeIr", "space_group": "F-43m", "property": "relaxed structure and formation energy", "method": {"name": "r²SCAN", "program": "dft", "known_error": "On magnetic metals in our tests, it missed measured formation enthalpies by 0.08 eV per atom and volumes by 2% on average. Its competing phases and elements may have used any of our builds. Put on one zero, their energies agreed within 0.13 meV per atom in nine of ten, but about one magnetic run in fifty ended in another state."}, "notes": ["A learned potential took the relaxation's first steps, and DFT finished it. No distortion of lower symmetry was looked for, except any that an order of spins or orbitals brings, so the crystal may be unstable against one.", "The values with spin–orbit coupling rest on a further run, with no atom moved and the spins started along c. All the others leave it out.", "The hull is built from a list of measured and predicted phases of these elements, in the same method. Most of those were relaxed by a learned potential and then loosely by DFT, which in a few left the potential's cell as it was.", "In our tests the cohesive energies of 22 transition metals missed by 0.4 eV per atom on average, and a compound carries its elements' errors in proportion.", "The states at the Fermi level are averaged over about 0.1 eV.", "Our list of phases has no other structure of this formula, so none was compared.", "r²SCAN puts the magnetic metals Cr, Fe and Co too low in energy beside many of their compounds, so one that has been made can seem unstable, most of all where that element is among its competing phases. In our tests, the formation energies of CoSb, Co₂P, Zr₂Co, HfCo₂, FeGe, FeSi and Cr₃Si lay about 0.1 to 0.2 eV per atom above measured ones, but those of Pt's alloys with Cr or Fe (CrPt₃, FePt, FePt₃ and Fe₃Pt) lay about as far below.", "r²SCAN can give a metal moments that are too large, or that the real one lacks, and can choose the wrong order."], "structure": {"cell": {"a": 6.108}, "sites": [["Ta", "4a", 0, 0, 0], ["Mn", "4b", 0.5, 0.5, 0.5], ["Fe", "4c", 0.25, 0.25, 0.25], ["Ir", "4d", 0.75, 0.75, 0.75]], "relaxed_in": "r²SCAN", "before_relaxation": {"source": "a calculated one from the Alexandria database", "space_group": "F-43m", "cell": {"a": 6.125}, "sites": [["Ta", "4a", 0, 0, 0], ["Mn", "4b", 0.5, 0.5, 0.5], ["Fe", "4c", 0.25, 0.25, 0.25], ["Ir", "4d", 0.75, 0.75, 0.75]]}}, "values": {"formation_energy_eV_per_atom": -0.354, "energy_above_hull_meV_per_atom": 23, "cohesive_energy_eV_per_atom": 6.1, "band_gap_eV": 0.0, "states_at_fermi_level_per_eV_per_atom": 0.3, "unenhanced_sommerfeld_coefficient_mJ_per_K2_per_mol_of_atoms": 0.7, "density_g_per_cm3": 14.11, "volume_Å3_per_atom": 14.24, "magnetic_order": "ferromagnetic", "kind_of_order_is_decided_in_this_method": true, "net_moment_μB_per_formula_unit": 5.02, "formation_energy_with_spin_orbit_eV_per_atom": -0.362, "band_gap_with_spin_orbit_eV": 0.0, "states_at_fermi_level_with_spin_orbit_per_eV_per_atom": 0.3, "dimensions_of_bonding": 3, "is_polar": false, "nearest_neighbours_Å": {"Mn–Fe": 2.64, "Mn–Ir": 2.64, "Ta–Fe": 2.64}, "neighbours": {"Ta": "4 Fe at 2.64 Å, 4 Ir at 2.64 Å and 6 Mn at 3.05 Å", "Mn": "4 Fe at 2.64 Å, 4 Ir at 2.64 Å and 6 Ta at 3.05 Å", "Fe": "4 Ta at 2.64 Å, 4 Mn at 2.64 Å and 6 Ir at 3.05 Å", "Ir": "4 Mn at 2.64 Å, 4 Ta at 2.64 Å and 6 Fe at 3.05 Å"}, "lowest_mixture_of_other_formulas": [{"formula": "Mn3Ir", "space_group": "Pm-3m", "share_of_atoms": 0.25, "formation_energy_eV_per_atom": -0.363, "structure_is_by_analogy": true}, {"formula": "Ta3Ir", "space_group": "Pm-3n", "share_of_atoms": 0.25, "formation_energy_eV_per_atom": -0.542, "structure_is_by_analogy": true}, {"formula": "TaMnIr2", "space_group": "P4/mmm", "share_of_atoms": 0.25, "formation_energy_eV_per_atom": -0.601, "structure_is_from": "Alexandria"}, {"formula": "Fe", "share_of_atoms": 0.25}], "energy_above_that_mixture_meV_per_atom": 23}, "notes_on_the_results": {"notes": ["The formation energy is relative to bcc Ta, antiferromagnetic δ-Mn (lower in r²SCAN than its usual form), ferromagnetic bcc Fe and fcc Ir.", "Its electrons could fill whole bands, but these overlap the next by at least 1.64 eV."]}, "run_times": {"relaxation_and_ground_state": ["The learned potential PET-OMat, first guess at the structure, which DFT may not use (4 atoms): 12 s on 4 vCPUs (AMD EPYC).", "r²SCAN single point, 14 runs (spin-polarised): from 7 s (4 atoms, 8×8×8 k-mesh, light settings) to 75 s (16 atoms, 128 k-points, light settings) on 4 vCPUs (Intel Xeon), summing to 6.0 min.", "r²SCAN single point, 2 runs (spin-polarised): 13 s (8 atoms, 864 k-points) and 48 s (16 atoms, 360 k-points) on 16 vCPUs (Intel Xeon).", "r²SCAN relaxation (4 atoms, 9×9×9 k-mesh, spin-polarised, 5 steps): 17 s on 4 vCPUs (Intel Xeon).", "r²SCAN relaxation, 4 runs (spin-polarised): from 13 s (8 atoms, 392 k-points, 5 steps) to 55 s (16 atoms, 180 k-points, 5 steps) on 16 vCPUs (Intel Xeon), summing to 1.8 min.", "r²SCAN single point (4 atoms, 8×8×8 k-mesh, spin-polarised, light settings): 15 s on 4 vCPUs (Intel Xeon).", "r²SCAN single point with band energies (4 atoms, 16×16×16 k-mesh, bands at 132 k-points, spin-polarised): 44 s on 4 vCPUs (Intel Xeon).", "r²SCAN single point with density of states (4 atoms, 13×13×13 k-mesh, spin-polarised): 24 s on 4 vCPUs (Intel Xeon).", "r²SCAN+SOC single point with density of states (4 atoms, 13×13×13 k-mesh): 81 s on 16 vCPUs (Intel Xeon).", "Together these used 98 vCPU-minutes."]}}